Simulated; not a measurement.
{"material": "amorphous SiO₂/largely crystalline HfO₂ with an oxide layer of 75% Ta and 25% Dy", "family": "dipole layers between amorphous silica and largely crystalline hafnia", "design": {"dopant": "Dy", "codopant": "Ta", "share": 75}, "added_cations_1e14_per_cm2": {"Dy": 1.81, "Ta": 5.44}, "method": "Learned potentials made this structure. NEP89 quenched the two films, and PET-MAD relaxed them, and then, with every mass set to 25 u, melted the middle of the stack at 5000 K, held it at 3200 K for 4.5 ps, cooled it to 1400 K in 9 ps and then to 100 K, and relaxed it. r²SCAN in our DFT code at 500 eV (PAW, Γ point, dipole correction) then relaxed it for up to 12 steps, towards 0.12 eV/Å. Atoms tagged 0 stayed where the potentials put them, and those tagged 2 moved as one body. The undoped stacks' and crystalline oxides' values were calculated beforehand in our DFT code, with the same PAW files. A threshold shift is the vacuum step of a blank, which is the same stack with a layer of HfO₂, less this stack's. The learned potential is poor for open 4f shells, so it melted Y in place of Dy, and only the DFT relaxation tells the two apart. There Dy is trivalent, with its 4f electrons held in the core, so their levels are left out of the gap.", "check_against_measurements": "This method missed its check: for six elements, differences between mean shifts were 0.32 V off, where 0.25 was allowed and predicting no change gives 0.44. That supports a large change's direction, and not its size. The other quantities are unchecked. Measured with Dy alone, in other stacks: about −0.25 V from a 1 nm cap, of which an unknown share reached the interface (Van Elshocht et al., Journal of Vacuum Science and Technology B 27, 209, 2009).", "limits": "There is no silicon channel, gate metal or fixed charge, and the layer was put at the interface by hand. The potentials have no explicit long-range electrostatics. PET-MAD's energies favour large dipoles more than r²SCAN's do, so it probably exaggerates differences between layers. The slab's free faces can set its gap. The melt's height is fixed by an assumed volume for each oxide, which the added thickness mostly repeats.", "note": "This is one small glass. Its step scatters from glass to glass by 0.6 to 1.2 V, depending on the layer, so only the mean of many is a prediction. A state's shares are as our DFT code divides it among the atoms, and another division would give other shares.", "caution": "Some of these results are doubtful; see the notes after them.", "zero_of_the_shifts": "The blank only adds HfO₂ to HfO₂, which should shift nothing, yet its vacuum step lies 0.26 ± 0.05 V from that of the stack with no layer, for an unknown cause. So the zero of these shifts is unsure by about that much, and those from the blank were mostly more negative than the measured ones. This layer's mean shift is negative from the blank and positive from the stack with no layer, so the calculation doesn't show which way it moves a threshold.", "threshold_shift_of_all_cells_V": {"mean": -0.129, "standard_error": 0.079, "cells": 127, "mean_from_the_stack_with_no_layer": 0.136}, "r2SCAN": {"vacuum_step_hafnia_less_silica_eV": -1.13, "slab_gap_eV": 3.521, "highest_filled_state_shares": {"Si": 0.0, "O": 0.96, "Hf": 0.04, "Dy": 0.0, "Ta": 0.0}, "lowest_empty_state_shares": {"Si": 0.01, "O": 0.37, "Hf": 0.12, "Dy": 0.01, "Ta": 0.49}, "threshold_shift_V": 0.169, "largest_force_left_eV_per_angstrom": 0.118, "dopants": {"Dy": {"effective_coordination_number": 5.08, "oxygen_bond_angstrom": 2.216, "share_of_its_oxygens_on_Si": 0.0, "share_of_its_oxygens_on_Hf": 0.64}, "Ta": {"effective_coordination_number": 4.85, "oxygen_bond_angstrom": 1.938, "share_of_its_oxygens_on_Si": 0.22, "share_of_its_oxygens_on_Hf": 0.59}}, "Si_O_Si_bridges": 44, "oxygens_on_one_Si": 9, "O_O_bonds": 0}, "structure_from_the_learned_potentials": {"cell_angstrom": [10.5, 10.5, 30.0], "elements": "Si O Si O O Si Si O Si O O O O Si O Si O O O O Si O Si O O Si Si Si O O O O Si O O Si O O O Si O O O Si O Si O O O O O O O Si Si O O O O O O O Si Si Si O Si O O Si O O Hf Hf Hf Hf Hf O O O Hf Hf O Hf Hf O O O O O O Hf O O O O O O Hf Hf O Hf O O O O O O Hf O O O Hf O Hf O Hf Hf O O O O O Hf O Hf O O O O O Hf Hf O Hf Hf O O O O O O O O O Dy O Ta O O Ta O O O Dy O Ta O O O O O O Ta O O O Ta Ta O", "tags": "11110010100100000000010111100001010100101010001010110011000111111111001122212222211122112112121211111212111212122212112122121212122112212111212211111111111111111111111111", "positions_angstrom": [[7.102, 4.778, 9.3], [3.412, 1.448, 12.426], [0.539, 9.457, 14.0], [0.233, 8.34, 12.813], [0.617, 8.298, 5.947], [5.634, 7.336, 8.628], [4.743, 3.284, 10.948], [6.863, 6.361, 9.077], [9.543, 8.475, 11.704], [8.092, 10.269, 8.023], [0.619, 5.64, 6.083], [4.792, 7.809, 9.936], [3.835, 1.949, 5.457], [0.667, 4.243, 6.913], [4.625, 6.351, 7.802], [8.202, 0.136, 6.429], [4.425, 3.103, 7.698], [7.179, 9.641, 5.617], [0.771, 4.534, 8.511], [8.822, 2.155, 8.657], [4.677, 1.736, 8.537], [5.809, 4.166, 10.059], [8.435, 2.931, 7.291], [2.206, 8.394, 10.059], [5.61, 2.492, 12.048], [3.289, 5.383, 12.785], [2.461, 0.164, 12.107], [1.352, 7.004, 6.543], [7.817, 1.752, 6.306], [5.42, 7.312, 5.455], [9.778, 3.491, 6.591], [10.151, 9.103, 10.337], [3.579, 0.453, 6.1], [5.988, 0.067, 12.495], [2.006, 3.444, 6.48], [3.342, 7.331, 10.522], [9.753, 10.49, 5.948], [1.272, 7.04, 8.176], [3.598, 6.854, 12.084], [5.799, 8.831, 6.022], [3.421, 9.364, 12.337], [2.869, 7.014, 5.994], [1.539, 8.952, 15.211], [7.788, 0.97, 9.072], [6.238, 1.427, 8.861], [0.658, 9.84, 6.445], [8.417, 4.714, 10.258], [2.009, 0.063, 5.89], [0.279, 6.022, 10.493], [0.725, 9.852, 8.054], [7.945, 0.658, 10.635], [8.341, 9.407, 12.415], [3.978, 0.544, 7.678], [3.627, 3.347, 6.302], [9.396, 5.58, 11.216], [1.731, 0.248, 10.607], [5.976, 8.555, 7.615], [4.214, 4.76, 5.704], [7.401, 4.099, 7.814], [1.79, 5.384, 13.409], [8.774, 7.066, 11.532], [4.038, 2.183, 9.956], [4.934, 1.355, 13.095], [1.296, 5.855, 9.279], [7.581, 0.355, 12.168], [3.644, 4.214, 11.715], [1.099, 9.539, 9.679], [7.21, 4.49, 13.592], [4.566, 9.791, 5.539], [4.319, 6.324, 6.199], [8.061, 1.565, 13.168], [2.8, 5.927, 9.856], [6.86, 4.42, 23.013], [9.447, 2.667, 24.111], [4.197, 9.669, 24.104], [2.776, 4.812, 18.91], [9.449, 9.667, 24.109], [8.3, 0.92, 24.537], [5.451, 6.168, 22.528], [2.729, 6.169, 22.724], [1.613, 4.42, 23.015], [5.648, 5.924, 20.381], [6.891, 4.418, 20.955], [4.74, 7.208, 17.068], [9.446, 6.166, 24.111], [5.491, 4.423, 24.488], [9.058, 6.9, 19.756], [6.458, 0.32, 18.097], [0.24, 7.922, 24.477], [4.617, 4.112, 19.485], [4.336, 0.214, 14.352], [1.613, 7.92, 23.008], [8.474, 9.029, 16.745], [8.299, 4.42, 24.539], [1.434, 0.971, 16.342], [0.24, 4.415, 24.485], [7.575, 1.482, 16.022], [5.776, 8.406, 18.313], [5.819, 9.671, 20.029], [7.837, 2.666, 20.379], [6.753, 0.94, 20.823], [6.862, 7.915, 23.009], [6.472, 9.597, 15.025], [2.726, 2.672, 22.728], [1.524, 3.216, 18.568], [9.473, 1.371, 20.511], [4.469, 5.26, 13.943], [0.202, 2.662, 22.529], [0.609, 2.673, 20.347], [7.981, 6.166, 22.717], [8.712, 9.705, 19.211], [5.447, 2.678, 22.528], [6.863, 0.92, 23.01], [2.726, 9.67, 22.716], [2.565, 8.124, 19.507], [5.489, 0.921, 24.476], [4.899, 8.867, 13.68], [10.455, 9.996, 20.36], [8.3, 7.913, 24.537], [7.122, 3.052, 18.581], [7.976, 2.672, 22.723], [3.05, 7.924, 24.535], [6.494, 7.844, 20.761], [4.197, 2.671, 24.114], [1.182, 9.602, 18.619], [1.611, 0.92, 23.01], [1.413, 0.844, 20.828], [3.05, 0.918, 24.535], [9.566, 4.024, 20.216], [0.199, 9.671, 22.524], [5.491, 7.92, 24.48], [8.077, 8.402, 14.814], [5.442, 0.742, 16.058], [3.049, 4.423, 24.545], [4.198, 6.17, 24.113], [0.008, 5.932, 20.432], [5.449, 9.666, 22.521], [3.858, 10.304, 16.905], [6.32, 5.829, 18.459], [1.048, 8.066, 20.866], [0.206, 6.165, 22.53], [9.556, 1.538, 17.879], [0.24, 0.915, 24.483], [7.973, 9.667, 22.727], [9.603, 9.752, 14.646], [7.798, 7.489, 18.218], [4.812, 2.423, 17.063], [8.266, 0.237, 17.599], [1.347, 6.249, 18.969], [6.573, 7.367, 13.534], [7.619, 2.805, 14.553], [3.772, 6.52, 19.897], [6.849, 6.916, 16.046], [6.51, 4.282, 15.969], [0.386, 2.781, 16.671], [0.914, 4.724, 15.885], [6.189, 5.74, 14.527], [9.383, 3.502, 14.946], [1.241, 0.187, 13.209], [9.46, 6.668, 14.751], [4.006, 5.282, 17.279], [4.402, 7.665, 15.163], [3.906, 9.479, 20.044], [5.66, 3.901, 17.756], [2.944, 7.986, 17.536], [5.68, 2.115, 14.428], [1.648, 4.401, 20.875], [2.086, 9.837, 16.824], [0.034, 5.21, 14.323], [9.768, 4.786, 12.559]]}, "structure_after_r2SCAN": {"cell_angstrom": [10.5, 10.5, 30.0], "elements": "Si O Si O O Si Si O Si O O O O Si O Si O O O O Si O Si O O Si Si Si O O O O Si O O Si O O O Si O O O Si O Si O O O O O O O Si Si O O O O O O O Si Si Si O Si O O Si O O Hf Hf Hf Hf Hf O O O Hf Hf O Hf Hf O O O O O O Hf O O O O O O Hf Hf O Hf O O O O O O Hf O O O Hf O Hf O Hf Hf O O O O O Hf O Hf O O O O O Hf Hf O Hf Hf O O O O O O O O O Dy O Ta O O Ta O O O Dy O Ta O O O O O O Ta O O O Ta Ta O", "tags": "11110010100100000000010111100001010100101010001010110011000111111111001122212222211122112112121211111212111212122212112122121212122112212111212211111111111111111111111111", "positions_angstrom": [[7.095, 4.774, 9.29], [3.407, 1.384, 12.372], [0.58, 9.326, 13.878], [0.246, 8.22, 12.695], [0.617, 8.298, 5.947], [5.634, 7.336, 8.628], [4.739, 3.26, 10.916], [6.863, 6.361, 9.077], [9.537, 8.384, 11.619], [8.092, 10.269, 8.023], [0.619, 5.64, 6.083], [4.795, 7.833, 9.93], [3.835, 1.949, 5.457], [0.667, 4.243, 6.913], [4.625, 6.351, 7.802], [8.202, 0.136, 6.429], [4.425, 3.103, 7.698], [7.179, 9.641, 5.617], [0.771, 4.534, 8.511], [8.822, 2.155, 8.657], [4.677, 1.736, 8.537], [5.804, 4.157, 10.045], [8.435, 2.931, 7.291], [2.174, 8.385, 10.029], [5.602, 2.424, 11.982], [3.315, 5.35, 12.748], [2.472, 0.11, 11.996], [1.352, 7.004, 6.543], [7.817, 1.752, 6.306], [5.42, 7.312, 5.455], [9.778, 3.491, 6.591], [10.119, 9.059, 10.274], [3.579, 0.453, 6.1], [5.993, -0.018, 12.358], [2.006, 3.444, 6.48], [3.343, 7.384, 10.542], [9.753, 10.49, 5.948], [1.272, 7.04, 8.176], [3.668, 6.847, 12.096], [5.799, 8.831, 6.022], [3.451, 9.305, 12.11], [2.869, 7.014, 5.994], [1.601, 8.737, 15.014], [7.788, 0.97, 9.072], [6.238, 1.427, 8.861], [0.658, 9.84, 6.445], [8.419, 4.666, 10.224], [2.009, 0.063, 5.89], [0.275, 6.02, 10.475], [0.725, 9.852, 8.054], [7.989, 0.591, 10.603], [8.344, 9.309, 12.366], [3.978, 0.544, 7.678], [3.627, 3.347, 6.302], [9.406, 5.518, 11.175], [1.699, 0.253, 10.534], [5.976, 8.555, 7.615], [4.214, 4.76, 5.704], [7.401, 4.099, 7.814], [1.817, 5.372, 13.347], [8.744, 6.986, 11.485], [4.01, 2.169, 9.937], [4.939, 1.242, 12.993], [1.311, 5.856, 9.278], [7.596, 0.267, 12.116], [3.635, 4.189, 11.666], [1.072, 9.525, 9.647], [7.239, 4.375, 13.409], [4.566, 9.791, 5.539], [4.319, 6.324, 6.199], [8.078, 1.457, 13.11], [2.803, 5.96, 9.89], [6.797, 4.23, 22.748], [9.384, 2.477, 23.847], [4.134, 9.48, 23.84], [2.718, 4.608, 18.646], [9.386, 9.477, 23.844], [8.237, 0.731, 24.272], [5.388, 5.978, 22.264], [2.666, 5.979, 22.46], [1.55, 4.23, 22.751], [5.588, 5.745, 20.141], [6.838, 4.24, 20.694], [4.714, 7.014, 16.888], [9.383, 5.976, 23.846], [5.428, 4.233, 24.223], [9.009, 6.685, 19.52], [6.443, 0.156, 17.892], [0.177, 7.732, 24.213], [4.576, 3.936, 19.254], [4.335, 0.05, 14.21], [1.55, 7.73, 22.743], [8.468, 8.912, 16.567], [8.236, 4.23, 24.275], [1.394, 0.752, 16.077], [0.177, 4.226, 24.221], [7.621, 1.36, 15.908], [5.725, 8.275, 18.066], [5.752, 9.502, 19.796], [7.786, 2.481, 20.149], [6.682, 0.768, 20.569], [6.799, 7.725, 22.745], [6.498, 9.475, 14.834], [2.663, 2.482, 22.463], [1.5, 3.0, 18.305], [9.397, 1.158, 20.348], [4.496, 5.155, 13.882], [0.139, 2.472, 22.265], [0.531, 2.46, 20.059], [7.918, 5.976, 22.453], [8.638, 9.509, 19.025], [5.384, 2.488, 22.264], [6.8, 0.73, 22.745], [2.663, 9.481, 22.452], [2.502, 7.917, 19.265], [5.426, 0.732, 24.212], [4.909, 8.723, 13.488], [10.396, 9.802, 20.133], [8.237, 7.723, 24.272], [7.091, 2.888, 18.344], [7.913, 2.482, 22.458], [2.987, 7.734, 24.27], [6.45, 7.661, 20.493], [4.134, 2.482, 23.85], [1.13, 9.398, 18.382], [1.548, 0.73, 22.746], [1.352, 0.651, 20.561], [2.987, 0.728, 24.271], [9.511, 3.826, 19.95], [0.136, 9.481, 22.259], [5.428, 7.73, 24.216], [8.115, 8.317, 14.633], [5.434, 0.566, 15.921], [2.986, 4.233, 24.28], [4.135, 5.98, 23.849], [-0.036, 5.728, 20.173], [5.386, 9.476, 22.257], [3.833, 10.176, 16.768], [6.234, 5.708, 18.201], [0.99, 7.857, 20.618], [0.143, 5.975, 22.266], [9.61, 1.371, 17.796], [0.177, 0.725, 24.219], [7.91, 9.477, 22.463], [9.664, 9.647, 14.548], [7.752, 7.371, 18.017], [4.776, 2.266, 16.858], [8.272, 0.108, 17.428], [1.299, 6.044, 18.706], [6.587, 7.252, 13.334], [7.6, 2.733, 14.461], [3.721, 6.329, 19.63], [6.896, 6.768, 15.853], [6.54, 4.114, 15.776], [0.367, 2.556, 16.443], [0.932, 4.555, 15.784], [6.247, 5.649, 14.341], [9.372, 3.416, 14.823], [1.27, 0.067, 13.106], [9.491, 6.577, 14.674], [3.964, 5.074, 17.037], [4.451, 7.565, 15.002], [3.844, 9.26, 19.811], [5.62, 3.74, 17.544], [2.925, 7.807, 17.306], [5.694, 1.959, 14.327], [1.59, 4.185, 20.605], [2.079, 9.654, 16.634], [0.064, 5.125, 14.247], [9.808, 4.696, 12.491]]}, "notes_on_the_results": {"known_limit": "Where our DFT code holds a lanthanide's 4f shell in the core, it uses pslibrary's PAW files with an added f projector. That projector was set by agreement with VASP, so a repeat in VASP isn't wholly independent. "}, "run_times": ["melt and quench of 2 cells with the learned potential PET-MAD, 64 runs (170 atoms): 2,599 to 6,915 s each on 4 vCPUs (AMD EPYC, Intel Xeon).", "r²SCAN relaxation in our DFT code, 128 runs (170 atoms): 125 to 1,267 s each on 16 vCPUs (AMD EPYC, Intel Xeon).", "HSE06 single point in our DFT code, 4 runs (170 atoms): 543 to 1,200 s each on 16 vCPUs (AMD EPYC, Intel Xeon)."]}